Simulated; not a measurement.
{"material": "amorphous Si₉₁Mg₉ oxynitride with 60% N", "nominal_atomic_percent": {"Mg": 3.64, "N": 35.7, "O": 23.8, "Si": 36.85}, "how_its_cells_were_made": "The learned potential PET-MAD-S 1.6 cooled 6 melts of about 101 atoms (starting temperature 3800 to 4200 K) at 84 to 93 K/ps, with its pressure corrected to DFT's, to 45% of their starting temperature, and then to 300 K in a few ps. VASP, in r²SCAN+rVV10 without spin, then relaxed each glass's atoms and volume at 0 K. Springs kept the hot anions from pairing. So fast a quench leaves more disorder than a real glass has, and the composition may really crystallise or unmix.", "cell": "Number 1 of 6. One cell's values scatter about the glass's.", "atoms_in_the_cell": {"Mg": 4, "N": 36, "O": 24, "Si": 37}, "structure": {"method": "A learned potential's quench, last relaxed in r²SCAN+rVV10 by our DFT code.", "cubic_cell_side_angstrom": 10.609, "positions_angstrom": {"Mg": [[4.57, 2.61, 3.92], [7.18, 3.05, 9.93], [2.79, 0.58, 8.17], [6.61, 0.03, 0.7]], "N": [[9.6, 0.67, 6.16], [3.21, 5.26, 4.97], [6.73, 8.6, 0.27], [2.89, 2.56, 0.74], [5.41, 6.29, 6.59], [2.08, 8.13, 4.56], [9.47, 7.62, 4.39], [0.83, 6.69, 0.53], [9.09, 2.63, 8.28], [9.16, 2.24, 3.68], [4.19, 4.44, 8.31], [5.36, 6.7, 9.47], [1.47, 4.2, 9.85], [6.26, 5.01, 4.28], [7.53, 4.04, 2.0], [3.51, 8.03, 0.36], [2.11, 10.24, 6.54], [9.09, 8.51, 7.95], [7.11, 4.64, 8.41], [6.56, 8.3, 7.81], [10.42, 6.12, 8.68], [0.7, 0.75, 4.44], [5.02, 9.73, 9.17], [3.65, 5.19, 0.39], [8.72, 6.68, 1.41], [7.89, 3.02, 6.16], [0.94, 2.84, 2.45], [9.58, 4.87, 3.45], [10.04, 4.32, 0.67], [9.0, 5.58, 6.39], [1.18, 8.48, 9.02], [7.23, 0.32, 7.36], [4.59, 1.52, 7.93], [7.24, 8.66, 5.57], [5.13, 3.52, 5.88], [5.86, 6.34, 1.66]], "O": [[0.39, 1.9, 10.4], [9.89, 0.13, 9.0], [7.56, 1.27, 1.69], [0.74, 3.57, 5.04], [5.51, 3.24, 0.13], [1.55, 5.41, 6.73], [6.73, 1.15, 9.73], [0.3, 7.46, 6.66], [6.54, 2.34, 3.91], [4.73, 3.94, 2.46], [9.74, 8.83, 0.11], [3.1, 1.62, 3.87], [8.78, 10.14, 3.81], [0.75, 6.2, 4.46], [0.31, 8.37, 2.4], [4.51, 8.83, 5.78], [2.68, 7.5, 6.83], [7.19, 8.33, 2.9], [2.48, 6.45, 9.05], [0.96, 1.52, 7.71], [1.87, 0.35, 1.95], [4.42, 0.08, 1.1], [2.67, 10.61, 10.11], [2.75, 2.95, 6.61]], "Si": [[7.16, 7.51, 1.49], [1.32, 7.05, 7.91], [8.14, 8.68, 4.16], [10.46, 3.4, 3.64], [9.6, 0.77, 4.42], [1.01, 3.16, 0.68], [5.86, 0.59, 8.5], [9.63, 5.94, 4.78], [0.22, 5.35, 10.14], [10.41, 1.67, 8.91], [8.98, 5.0, 1.82], [8.39, 1.56, 7.0], [4.21, 3.63, 0.88], [2.97, 4.87, 9.46], [10.17, 9.15, 9.16], [1.69, 1.4, 3.21], [7.76, 9.28, 7.14], [9.56, 6.89, 7.45], [1.99, 7.6, 10.28], [2.87, 8.94, 5.87], [4.27, 3.02, 7.31], [6.11, 4.89, 2.56], [4.88, 5.2, 5.4], [8.36, 4.16, 7.39], [6.03, 8.28, 9.38], [5.81, 7.96, 6.34], [2.95, 0.91, 0.9], [2.11, 6.57, 5.45], [0.53, 7.86, 3.9], [5.64, 5.52, 8.23], [10.15, 7.65, 1.13], [3.99, 9.62, 10.48], [6.67, 3.48, 5.12], [7.75, 2.42, 2.71], [2.06, 4.14, 5.81], [4.64, 6.56, 0.41], [0.79, 0.62, 6.22]]}}, "density": {"method": "The volume that VASP's r²SCAN+rVV10 gave after the learned potential's quench.", "known_error": "It was 4% from the measured density (root mean square) in 45 oxide glasses and dense films.", "g_per_cm3": 2.82}, "thermal_conductivity": {"method": "Calculated by the harmonic theory of Allen and Feldman, in r²SCAN+rVV10 without spin, by our plane-wave PAW DFT code. That relaxed the cell's atoms again at its volume, to 0.003 eV/Å, and found its force constants by perturbation theory, at 500 eV and Γ. They were interpolated to 4×4×4 wavevectors, with the long-ranged forces of the Born charges. A mode's diffusivity sums its couplings to the others by the heat flux, and we gave that sum's delta function a Gaussian's standard deviation of 1.7 meV, which is four spacings of the lower half of the modes. The modes have Bose–Einstein statistics, and the structure is frozen at every temperature. Anharmonicity, the long free paths of sound waves, any electrons' heat and a film's interfaces are left out.", "known_error": "It usually reads low, and it failed its check on films. For about 55 bulk oxide glasses at room temperature, it gave a median 0.8 of the measured value, and 0.65 to 1.1 for eight in ten. About a quarter of those were measured as diffusivities, which we multiplied by our own heat capacities. For 19 oxide and nitride films the median was 0.8 too, but that range was 0.5 to 1.6, and it predicted the changes between one laboratory's films no better than assuming none. In–Zn and In–Ga–Zn oxides read 0.45 to 0.75, and no oxide of Hf or Zr could be checked. Other temperatures are nearly unchecked, and the cold values can be much lower still, as Si₃N₄'s was at 100 K.", "cautions": ["Some of these results are doubtful; see the notes after them."], "at_300_k_w_per_m_k": 1.15, "along_x_y_and_z_at_300_k_w_per_m_k": [1.2, 1.14, 1.12], "by_temperature_w_per_m_k": {"100 K": 0.435, "150 K": 0.693, "200 K": 0.892, "250 K": 1.04, "300 K": 1.15, "400 K": 1.31, "500 K": 1.4, "600 K": 1.46}, "notes_on_the_results": {"cautions": ["In this cell, halving or doubling the Gaussian changes the value at 100 K by 11%."]}}, "dielectric_response": {"method": "Perturbation theory in r²SCAN+rVV10 by our DFT code, on a shifted 2×2×2 mesh, with the ions' part from the harmonic modes at Γ. One soft mode can dominate that part in a cell.", "known_error": "These weren't themselves checked against measurements. In 356 oxide cells both constants were a median 2% above those of a method in VASP, whose static constant erred by about 25% against measured oxides. That one was 1.6 to 1.8 times too high for five of nine films with much La or Zr, and only 0.4 to 0.6 of the four highest measured constants, those of Nb₂O₅, SrTa₂O₆, LaLuO₃ and a bismuth borate.", "electronic_dielectric_constant": 3.33, "static_dielectric_constant": 7.35, "mean_born_charges_e": {"Mg": 2.13, "N": -2.26, "O": -1.89, "Si": 3.2}}, "run_times": ["r²SCAN+rVV10 relaxation, perturbation theory with a field and Allen–Feldman sums in our DFT code (101 atoms): 322 s on 16 vCPUs (AMD EPYC)."]}